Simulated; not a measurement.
{"formula": "Ag3AsSe4", "space_group": "P-43m", "property": "phonon spectrum", "method": {"name": "harmonic phonons by finite displacements in r²SCAN+rVV10", "program": "Our DFT code for the forces and phonopy 4.13 for the interpolation, with our own scripts for the force constants and sums", "known_error": "In our tests of r²SCAN, 11 of 136 crystals with a measured structure had an imaginary mode, and in 7 crystals whose lowest mode was at 20i to 73i cm⁻¹, VASP's lay within 9 cm⁻¹ of it."}, "notes": ["The force constants are from frozen waves at 4 distinct wavevectors, on a superlattice that is at least 11 Å across. The softest waves were calculated again with more k-points.", "The electrons are smeared by 0.15 eV, which weakens any anomaly that comes from the Fermi surface.", "The zone's boundary is listed only where a wave doubles the cell.", "In a metal an imaginary mode can depend on the functional: in our test on a compound without moments, one of about 70i cm⁻¹ in r²SCAN was a real 75 in PBEsol.", "The k-points can move a metal's low modes far: in our tests a denser mesh raised one by half in one metal, and made a large imaginary one real in another.", "The dispersion's lines are in the reciprocal axes of the conventional cell, and run from Γ up to the wave that doubles the primitive cell. A point with * is interpolated, which is least sure for the lowest branches, and can make a real mode imaginary.", "A negative frequency is an imaginary one."], "caution": "Some of these results are doubtful; see the notes after them.", "structure": {"cell": {"a": 5.901}, "sites": [["Ag", "3c", 0, 0.5, 0.5], ["As", "1a", 0, 0, 0], ["Se", "4e", 0.2333, 0.2333, 0.2333]], "relaxed_in": "r²SCAN+rVV10", "starting_structure": "a calculated one from the Alexandria database"}, "values": {"has_imaginary_modes": true, "most_imaginary_frequency_cm-1": -16, "most_imaginary_at": "Γ", "highest_frequency_cm-1": 244, "optical_frequencies_at_gamma_cm-1": [-16, -16, -16, 45, 45, 45, 116, 116, 116, 146, 146, 146, 165, 165, 165, 171, 171, 171, 239, 239, 239], "frequencies_at_zone_boundary_cm-1": {"X": [-9, -9, 23, 23, 27, 47, 60, 60, 85, 87, 106, 106, 148, 152, 152, 152, 158, 167, 170, 170, 181, 230, 230, 244], "M": [9, 21, 21, 26, 29, 48, 48, 59, 96, 102, 102, 102, 134, 153, 156, 156, 159, 167, 174, 174, 177, 232, 232, 237], "R": [21, 21, 21, 22, 22, 38, 38, 38, 91, 98, 98, 98, 148, 148, 158, 158, 158, 170, 170, 170, 179, 239, 239, 239]}, "dispersion_cm-1": {"(ζ, 0, 0)": {"ζ = 0": [-16, -16, -16, 0, 0, 0, 45, 45, 45, 115, 115, 115, 146, 146, 146, 165, 165, 165, 171, 171, 171, 239, 239, 239], "ζ = 1/8*": [-15, -15, -11, 11, 11, 24, 46, 47, 47, 114, 114, 114, 147, 147, 147, 161, 164, 165, 171, 171, 174, 238, 238, 240], "ζ = 1/4*": [-12, -12, 15, 19, 19, 42, 52, 52, 52, 108, 111, 111, 148, 149, 149, 155, 162, 166, 171, 171, 178, 235, 235, 242], "ζ = 3/8*": [-10, -10, 22, 22, 24, 46, 58, 58, 69, 99, 108, 108, 150, 151, 151, 151, 160, 166, 170, 170, 181, 232, 232, 244], "ζ = 1/2": [-9, -9, 23, 23, 27, 47, 60, 60, 85, 87, 106, 106, 148, 152, 152, 152, 158, 167, 170, 170, 181, 230, 230, 244]}, "(ζ, ζ, 0)": {"ζ = 0": [-16, -16, -16, 0, 0, 0, 45, 45, 45, 115, 115, 115, 146, 146, 146, 165, 165, 165, 171, 171, 171, 239, 239, 239], "ζ = 1/8*": [-13, -11, -8, 14, 15, 32, 46, 48, 50, 111, 113, 114, 145, 147, 150, 160, 162, 165, 171, 172, 175, 237, 238, 239], "ζ = 1/4*": [-2, 15, 16, 22, 23, 46, 47, 57, 69, 103, 109, 109, 142, 148, 154, 157, 159, 167, 170, 174, 178, 233, 236, 238], "ζ = 3/8*": [10, 21, 22, 26, 26, 48, 49, 59, 88, 100, 104, 106, 137, 150, 154, 156, 162, 168, 172, 174, 177, 232, 233, 237], "ζ = 1/2": [9, 21, 21, 26, 29, 48, 48, 59, 96, 102, 102, 102, 134, 153, 156, 156, 159, 167, 174, 174, 177, 232, 232, 237]}, "(ζ, ζ, ζ)": {"ζ = 0": [-16, -16, -16, 0, 0, 0, 45, 45, 45, 115, 115, 115, 146, 146, 146, 165, 165, 165, 171, 171, 171, 239, 239, 239], "ζ = 1/8*": [-12, -7, -7, 18, 18, 37, 47, 47, 55, 110, 113, 113, 146, 146, 152, 160, 160, 165, 169, 175, 175, 237, 237, 239], "ζ = 1/4*": [11, 16, 16, 25, 25, 49, 49, 49, 82, 100, 107, 107, 145, 145, 157, 157, 157, 165, 172, 176, 176, 235, 235, 237], "ζ = 3/8*": [19, 20, 20, 25, 25, 42, 42, 45, 90, 98, 101, 101, 145, 145, 159, 159, 160, 164, 173, 173, 179, 237, 237, 237], "ζ = 1/2": [21, 21, 21, 22, 22, 38, 38, 38, 91, 98, 98, 98, 148, 148, 158, 158, 158, 170, 170, 170, 179, 239, 239, 239]}}, "density_of_states": {"bin_width_cm-1": 20, "percent_of_modes": [8, 12, 12, 1, 6, 9, 1, 16, 20, 0, 0, 11, 1], "percent_imaginary": 1.7}, "mean_frequency_cm-1": null, "zero_point_energy_meV_per_atom": null, "vibrational_entropy_J_per_K_mol_atoms": null, "isochoric_heat_capacity_J_per_K_mol_atoms": null}, "ground_state": {"method": "r²SCAN+rVV10", "program": "our DFT code", "energy_above_hull_meV_per_atom": 92, "magnetic_order": "none"}, "notes_on_the_results": {"notes": ["There are imaginary modes at 2 of the 4 wavevectors that were calculated. The lowest calculated mode is 16i cm⁻¹ at Γ. It has 70% of its kinetic energy on Ag and 30% on Se. Ag moves furthest. So the crystal, as calculated, would probably distort at 0 K, unless zero-point motion prevents it. Heat can make such a structure stable, which harmonic phonons can't show.", "The sums over the modes don't count as values, since they need every mode to be real. With every imaginary mode, which is 1.7% of all, taken as a real one of the same size, the sums over the zone give a mean frequency of 116 cm⁻¹, a zero-point energy of 21.6 meV per atom, and at 298 K an entropy of 48.0 and a heat capacity of 24.1 J/(K·mol of atoms). The lowest gap in the spectrum runs from 115 to 134 cm⁻¹.", "The remaining notes are on the crystal's structure and ground state.", "Another structure of this formula, one built by analogy with a form of Ag₃PSe₄, in space group Pmn2_1, lies 53 meV per atom below the crystal."]}, "run_times": {"this_property": ["Our DFT code, r²SCAN+rVV10 single point, 2 runs (8 atoms): 21 s (432 k-points) and 44 s (1,024 k-points) on 4 vCPUs (AMD EPYC).", "Our DFT code, r²SCAN+rVV10 single point, 28 runs: from 22 s (8 atoms, 432 k-points) to 1.9 min (16 atoms, 512 k-points) on 16 vCPUs (AMD EPYC), summing to 31 min.", "phonopy, phonon spectrum and thermal properties from given force constants (8 atoms): 2 s on 4 vCPUs (AMD EPYC).", "phonopy, phonon density of states from given force constants (8 atoms): 2 s on 4 vCPUs (AMD EPYC).", "phonopy, phonon dispersion from given force constants (8 atoms): 2 s on 4 vCPUs (AMD EPYC).", "Together these used 8.4 vCPU-hours."]}}